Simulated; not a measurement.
{"formula": "CaS", "space_group": "Fm-3m", "property": "permittivity and refractive index", "units": {}, "notes": ["The starting structure is a measured one from the Crystallography Open Database, with 2 atoms in the primitive cell.", "A method without structure_from relaxed the crystal itself. Its time sums all of its runs on this crystal, with any search of magnetic orders. A method with structure_from starts from that ground state, whose runs its time leaves out, and so does one with relaxed_again_from, which then relaxes the crystal by its own method. Runs on elements and free atoms, which many crystals share, are mostly left out too. Machines differ, so like runs' times can differ severalfold. K-points are counted before symmetry."], "caution": "Some of these results are doubtful; see the notes after them.", "calculated": {"the local density approximation": [{"method": "LDA", "program": "our DFT code", "structure_from": "LDA", "calculation": "the dielectric response", "qualified_as": {"refractive index": "of the electrons alone, at long wavelengths", "birefringence": "of the electrons alone, at long wavelengths; in size"}, "values": {"static permittivity": 11.4, "electronic permittivity": 5.4, "refractive index": 2.32, "birefringence": 0.0}, "vCPU_hours": 0.011, "longest_run": "Our DFT code, LDA DFPT Γ-point phonons, permittivity and Born charges with their ground state (2 atoms, 7×7×7 k-mesh, 8×8×8 k-mesh for the field's response in a reduced basis): 10 s on 4 vCPUs (Intel Xeon)"}], "GGAs": [{"method": "BLYP", "program": "our DFT code", "structure_from": "BLYP", "calculation": "the dielectric response", "qualified_as": {"refractive index": "of the electrons alone, at long wavelengths", "birefringence": "of the electrons alone, at long wavelengths; in size"}, "caution": "Some of these results are doubtful; see the notes after them.", "values": {"static permittivity": 13.1, "electronic permittivity": 4.8, "refractive index": 2.19, "birefringence": 0.0}, "vCPU_hours": 0.011, "longest_run": "Our DFT code, BLYP DFPT Γ-point phonons, permittivity and Born charges with their ground state (2 atoms, 6×6×6 k-mesh, 6×6×6 k-mesh for the field's response in a reduced basis): 10 s on 4 vCPUs (Intel Xeon)"}, {"method": "PBE", "program": "our DFT code", "structure_from": "PBE", "calculation": "the dielectric response", "qualified_as": {"refractive index": "of the electrons alone, at long wavelengths", "birefringence": "of the electrons alone, at long wavelengths; in size"}, "caution": "Some of these results are doubtful; see the notes after them.", "values": {"static permittivity": 12.2, "electronic permittivity": 4.99, "refractive index": 2.23, "birefringence": 0.0}, "vCPU_hours": 0.017, "longest_run": "Our DFT code, PBE DFPT Γ-point phonons, permittivity and Born charges with their ground state (2 atoms, 6×6×6 k-mesh, 6×6×6 k-mesh for the field's response in a reduced basis): 15 s on 4 vCPUs (Intel Xeon)"}, {"method": "PBEsol", "program": "our DFT code", "structure_from": "PBEsol", "calculation": "the dielectric response", "qualified_as": {"refractive index": "of the electrons alone, at long wavelengths", "birefringence": "of the electrons alone, at long wavelengths; in size"}, "values": {"static permittivity": 11.7, "electronic permittivity": 5.21, "refractive index": 2.28, "birefringence": 0.0}, "vCPU_hours": 0.0078, "longest_run": "Our DFT code, PBEsol DFPT Γ-point phonons, permittivity and Born charges with their ground state (2 atoms, 6×6×6 k-mesh, 6×6×6 k-mesh for the field's response in a reduced basis): 7 s on 4 vCPUs (Intel Xeon)"}, {"method": "PBEsol", "program": "our DFT code", "structure_from": "r²SCAN", "calculation": "the electrons' response", "qualified_as": {"electronic permittivity": "on the structure from r²SCAN", "refractive index": "on the structure from r²SCAN, of the electrons alone, at long wavelengths", "birefringence": "on the structure from r²SCAN, of the electrons alone, at long wavelengths; in size"}, "values": {"electronic permittivity": 5.12, "refractive index": 2.26, "birefringence": 0.0}, "vCPU_hours": 0.01, "longest_run": "Our DFT code, PBEsol DFPT permittivity and Born charges with their ground state (2 atoms, 6×6×6 k-mesh, 6×6×6 k-mesh for the field's response in a reduced basis): 8 s on 4 vCPUs (Intel Xeon)"}, {"method": "revPBE", "program": "our DFT code", "structure_from": "revPBE", "calculation": "the dielectric response", "qualified_as": {"refractive index": "of the electrons alone, at long wavelengths", "birefringence": "of the electrons alone, at long wavelengths; in size"}, "caution": "Some of these results are doubtful; see the notes after them.", "values": {"static permittivity": 12.8, "electronic permittivity": 4.85, "refractive index": 2.2, "birefringence": 0.0}, "vCPU_hours": 0.014, "longest_run": "Our DFT code, revPBE DFPT Γ-point phonons, permittivity and Born charges with their ground state (2 atoms, 6×6×6 k-mesh, 6×6×6 k-mesh for the field's response in a reduced basis): 13 s on 4 vCPUs (Intel Xeon)"}, {"method": "RPBE", "program": "our DFT code", "structure_from": "RPBE", "calculation": "the dielectric response", "qualified_as": {"refractive index": "of the electrons alone, at long wavelengths", "birefringence": "of the electrons alone, at long wavelengths; in size"}, "caution": "Some of these results are doubtful; see the notes after them.", "values": {"static permittivity": 13.0, "electronic permittivity": 4.81, "refractive index": 2.19, "birefringence": 0.0}, "vCPU_hours": 0.014, "longest_run": "Our DFT code, RPBE DFPT Γ-point phonons, permittivity and Born charges with their ground state (2 atoms, 6×6×6 k-mesh, 6×6×6 k-mesh for the field's response in a reduced basis): 13 s on 4 vCPUs (Intel Xeon)"}], "GGAs with dispersion forces": [{"method": "PBE+D3", "program": "our DFT code", "structure_from": "PBE+D3", "calculation": "the dielectric response", "qualified_as": {"refractive index": "of the electrons alone, at long wavelengths", "birefringence": "of the electrons alone, at long wavelengths; in size"}, "caution": "Some of these results are doubtful; see the notes after them.", "values": {"static permittivity": 11.3, "electronic permittivity": 5.08, "refractive index": 2.25, "birefringence": 0.0}, "vCPU_hours": 0.019, "longest_run": "Our DFT code, PBE+D3 DFPT Γ-point phonons, permittivity and Born charges with their ground state (2 atoms, 6×6×6 k-mesh, 6×6×6 k-mesh for the field's response in a reduced basis): 17 s on 4 vCPUs (Intel Xeon)"}, {"method": "revPBE+D3", "program": "our DFT code", "structure_from": "revPBE+D3", "calculation": "the dielectric response", "qualified_as": {"refractive index": "of the electrons alone, at long wavelengths", "birefringence": "of the electrons alone, at long wavelengths; in size"}, "caution": "Some of these results are doubtful; see the notes after them.", "values": {"static permittivity": 11.0, "electronic permittivity": 5.03, "refractive index": 2.24, "birefringence": 0.0}, "vCPU_hours": 0.014, "longest_run": "Our DFT code, revPBE+D3 DFPT Γ-point phonons, permittivity and Born charges with their ground state (2 atoms, 6×6×6 k-mesh, 6×6×6 k-mesh for the field's response in a reduced basis): 13 s on 4 vCPUs (Intel Xeon)"}], "meta-GGAs": [{"method": "r²SCAN", "program": "our DFT code", "structure_from": "r²SCAN", "calculation": "the dielectric response", "qualified_as": {"refractive index": "of the electrons alone, at long wavelengths", "birefringence": "of the electrons alone, at long wavelengths; in size"}, "values": {"static permittivity": 10.8, "electronic permittivity": 4.59, "refractive index": 2.14, "birefringence": 0.0}, "vCPU_hours": 0.022, "longest_run": "Our DFT code, r²SCAN DFPT Γ-point phonons, permittivity and Born charges with their ground state (2 atoms, 6×6×6 k-mesh, 6×6×6 k-mesh for the field's response in a reduced basis): 20 s on 4 vCPUs (Intel Xeon)"}, {"method": "r²SCAN", "program": "VASP 6.6.1", "structure_from": "r²SCAN", "calculation": "the dielectric response", "qualified_as": {"refractive index": "of the electrons alone, at long wavelengths", "birefringence": "of the electrons alone, at long wavelengths; in size"}, "notes": ["VASP calculated the response to a field from finite fields, and the vibrations at Γ from displacements in r²SCAN, for the crystal as our DFT code relaxed it."], "values": {"static permittivity": 10.8, "electronic permittivity": 4.56, "refractive index": 2.14, "birefringence": 0.0}}, {"method": "r²SCAN", "program": "our DFT code", "structure_from": "r²SCAN+rVV10", "calculation": "the dielectric response", "qualified_as": {"refractive index": "of the electrons alone, at long wavelengths", "birefringence": "of the electrons alone, at long wavelengths; in size"}, "values": {"electronic permittivity": 4.61, "refractive index": 2.15, "birefringence": 0.0}, "vCPU_hours": 0.038, "longest_run": "Our DFT code, r²SCAN+rVV10 finite-difference Γ-point phonons with their ground state (2 atoms, 6×6×6 k-mesh): 24 s on 4 vCPUs (Intel Xeon)", "time_is_shared_with": ["r²SCAN+rVV10"]}, {"method": "r²SCAN", "program": "our DFT code", "structure_from": "r²SCAN+D4", "calculation": "the dielectric response", "qualified_as": {"refractive index": "of the electrons alone, at long wavelengths", "birefringence": "of the electrons alone, at long wavelengths; in size"}, "values": {"electronic permittivity": 4.6, "refractive index": 2.15, "birefringence": 0.0}, "vCPU_hours": 0.018, "longest_run": "Our DFT code, r²SCAN DFPT permittivity and Born charges with their ground state (2 atoms, 6×6×6 k-mesh, 6×6×6 k-mesh for the field's response in a reduced basis): 10 s on 4 vCPUs (AMD EPYC)", "time_is_shared_with": ["r²SCAN+D4"]}, {"method": "r²SCAN with independent particles and r²SCAN's gap", "program": "our DFT code", "structure_from": "r²SCAN", "calculation": "an absorption spectrum", "values": {"electronic permittivity": 4.85}, "vCPU_hours": 0.0067, "longest_run": "Our DFT code, r²SCAN single point with independent-particle optics (2 atoms, 7×7×7 k-mesh, 15 empty bands): 3 s on 4 vCPUs (AMD EPYC)", "time_is_shared_with": ["r²SCAN with independent particles and r²SCAN's gap, at 589 nm", "r²SCAN with independent particles and r²SCAN's gap, at long wavelengths"]}, {"method": "r²SCAN with independent particles and r²SCAN's gap, at 589 nm", "program": "our DFT code", "structure_from": "r²SCAN", "calculation": "an absorption spectrum", "qualified_as": {"birefringence": "in size"}, "values": {"refractive index": 2.31, "birefringence": 0.0}, "vCPU_hours": 0.0067, "longest_run": "Our DFT code, r²SCAN single point with independent-particle optics (2 atoms, 7×7×7 k-mesh, 15 empty bands): 3 s on 4 vCPUs (AMD EPYC)", "time_is_shared_with": ["r²SCAN with independent particles and r²SCAN's gap", "r²SCAN with independent particles and r²SCAN's gap, at long wavelengths"]}, {"method": "r²SCAN with independent particles and r²SCAN's gap, at long wavelengths", "program": "our DFT code", "structure_from": "r²SCAN", "calculation": "an absorption spectrum", "qualified_as": {"birefringence": "in size"}, "values": {"refractive index": 2.2, "birefringence": 0.0}, "vCPU_hours": 0.0067, "longest_run": "Our DFT code, r²SCAN single point with independent-particle optics (2 atoms, 7×7×7 k-mesh, 15 empty bands): 3 s on 4 vCPUs (AMD EPYC)", "time_is_shared_with": ["r²SCAN with independent particles and r²SCAN's gap", "r²SCAN with independent particles and r²SCAN's gap, at 589 nm"]}, {"method": "r²SCAN+D3", "program": "our DFT code", "structure_from": "r²SCAN+D3", "calculation": "the dielectric response", "qualified_as": {"refractive index": "of the electrons alone, at long wavelengths", "birefringence": "of the electrons alone, at long wavelengths; in size"}, "values": {"static permittivity": 10.5, "electronic permittivity": 4.62, "refractive index": 2.15, "birefringence": 0.0}, "vCPU_hours": 0.026, "longest_run": "Our DFT code, r²SCAN+D3 DFPT Γ-point phonons, permittivity and Born charges with their ground state (2 atoms, 6×6×6 k-mesh, 6×6×6 k-mesh for the field's response in a reduced basis): 23 s on 4 vCPUs (Intel Xeon)"}, {"method": "r²SCAN+D4", "program": "our DFT code", "structure_from": "r²SCAN+D4", "calculation": "the dielectric response", "values": {"static permittivity": 10.6}, "vCPU_hours": 0.018, "longest_run": "Our DFT code, r²SCAN DFPT permittivity and Born charges with their ground state (2 atoms, 6×6×6 k-mesh, 6×6×6 k-mesh for the field's response in a reduced basis): 10 s on 4 vCPUs (AMD EPYC)", "time_is_shared_with": ["r²SCAN"]}, {"method": "r²SCAN+rVV10", "program": "our DFT code", "structure_from": "r²SCAN+rVV10", "calculation": "the dielectric response", "values": {"static permittivity": 10.5}, "vCPU_hours": 0.038, "longest_run": "Our DFT code, r²SCAN+rVV10 finite-difference Γ-point phonons with their ground state (2 atoms, 6×6×6 k-mesh): 24 s on 4 vCPUs (Intel Xeon)", "time_is_shared_with": ["r²SCAN"]}], "hybrid functionals": [{"method": "B3LYP", "program": "our DFT code", "structure_from": "B3LYP", "calculation": "the dielectric response", "qualified_as": {"refractive index": "of the electrons alone, at long wavelengths", "birefringence": "of the electrons alone, at long wavelengths; in size"}, "values": {"static permittivity": 11.6, "electronic permittivity": 4.35, "refractive index": 2.09, "birefringence": 0.0}, "vCPU_hours": 0.21, "longest_run": "Our DFT code, B3LYP DFPT Γ-point phonons with their ground state (2 atoms, 6×6×6 k-mesh): 24 s on 16 vCPUs (AMD EPYC)"}, {"method": "HSE06", "program": "our DFT code", "structure_from": "HSE06", "calculation": "the dielectric response", "qualified_as": {"refractive index": "of the electrons alone, at long wavelengths", "birefringence": "of the electrons alone, at long wavelengths; in size"}, "values": {"static permittivity": 10.7, "electronic permittivity": 4.44, "refractive index": 2.11, "birefringence": 0.0}, "vCPU_hours": 0.25, "longest_run": "Our DFT code, HSE06 DFPT Γ-point phonons with their ground state (2 atoms, 6×6×6 k-mesh): 36 s on 16 vCPUs (Intel Xeon)"}, {"method": "HSE06", "program": "our DFT code", "structure_from": "r²SCAN", "calculation": "the electrons' response", "qualified_as": {"electronic permittivity": "on the structure from r²SCAN", "refractive index": "on the structure from r²SCAN, of the electrons alone, at long wavelengths", "birefringence": "on the structure from r²SCAN, of the electrons alone, at long wavelengths; in size"}, "values": {"electronic permittivity": 4.44, "refractive index": 2.11, "birefringence": 0.0}, "vCPU_hours": 0.16, "longest_run": "Our DFT code, HSE06 DFPT permittivity and Born charges with their ground state (2 atoms, 4×4×4 k-mesh, 4×4×4 k-mesh for the field's response in a reduced basis, 3×3×3 k-mesh for the exact exchange in that response): 29 s on 16 vCPUs (Intel Xeon)"}, {"method": "HSE06+D3", "program": "our DFT code", "structure_from": "HSE06+D3", "calculation": "the dielectric response", "qualified_as": {"refractive index": "of the electrons alone, at long wavelengths", "birefringence": "of the electrons alone, at long wavelengths; in size"}, "values": {"static permittivity": 9.85, "electronic permittivity": 4.54, "refractive index": 2.13, "birefringence": 0.0}, "vCPU_hours": 0.28, "longest_run": "Our DFT code, HSE06+D3 DFPT Γ-point phonons with their ground state (2 atoms, 6×6×6 k-mesh): 35 s on 16 vCPUs (Intel Xeon)"}, {"method": "HSEsol", "program": "our DFT code", "structure_from": "HSEsol", "calculation": "the dielectric response", "qualified_as": {"refractive index": "of the electrons alone, at long wavelengths", "birefringence": "of the electrons alone, at long wavelengths; in size"}, "values": {"static permittivity": 10.4, "electronic permittivity": 4.56, "refractive index": 2.13, "birefringence": 0.0}, "vCPU_hours": 0.26, "longest_run": "Our DFT code, HSEsol DFPT Γ-point phonons with their ground state (2 atoms, 6×6×6 k-mesh): 37 s on 16 vCPUs (Intel Xeon)"}, {"method": "PBE0", "program": "our DFT code", "structure_from": "PBE0", "calculation": "the dielectric response", "qualified_as": {"refractive index": "of the electrons alone, at long wavelengths", "birefringence": "of the electrons alone, at long wavelengths; in size"}, "values": {"static permittivity": 10.7, "electronic permittivity": 4.4, "refractive index": 2.1, "birefringence": 0.0}, "vCPU_hours": 0.2, "longest_run": "Our DFT code, PBE0 DFPT permittivity and Born charges with their ground state (2 atoms, 6×6×6 k-mesh): 25 s on 16 vCPUs (Intel Xeon)"}, {"method": "r²SCAN with independent particles and HSE06's gap", "program": "our DFT code", "structure_from": "r²SCAN", "calculation": "an absorption spectrum", "values": {"electronic permittivity": 4.5}, "vCPU_hours": 0.014, "longest_run": "Our DFT code, r²SCAN single point with independent-particle optics (2 atoms, 7×7×7 k-mesh, 1 k-point for the optics, 11 empty bands): 3 s on 4 vCPUs (Intel Xeon)", "time_is_shared_with": ["r²SCAN with independent particles and HSE06's gap, at 589 nm", "r²SCAN with independent particles and HSE06's gap, at long wavelengths"]}, {"method": "r²SCAN with independent particles and HSE06's gap, at 589 nm", "program": "our DFT code", "structure_from": "r²SCAN", "calculation": "an absorption spectrum", "qualified_as": {"birefringence": "in size"}, "values": {"refractive index": 2.2, "birefringence": 0.0}, "vCPU_hours": 0.014, "longest_run": "Our DFT code, r²SCAN single point with independent-particle optics (2 atoms, 7×7×7 k-mesh, 1 k-point for the optics, 11 empty bands): 3 s on 4 vCPUs (Intel Xeon)", "time_is_shared_with": ["r²SCAN with independent particles and HSE06's gap", "r²SCAN with independent particles and HSE06's gap, at long wavelengths"]}, {"method": "r²SCAN with independent particles and HSE06's gap, at long wavelengths", "program": "our DFT code", "structure_from": "r²SCAN", "calculation": "an absorption spectrum", "qualified_as": {"birefringence": "in size"}, "values": {"refractive index": 2.12, "birefringence": 0.0}, "vCPU_hours": 0.014, "longest_run": "Our DFT code, r²SCAN single point with independent-particle optics (2 atoms, 7×7×7 k-mesh, 1 k-point for the optics, 11 empty bands): 3 s on 4 vCPUs (Intel Xeon)", "time_is_shared_with": ["r²SCAN with independent particles and HSE06's gap", "r²SCAN with independent particles and HSE06's gap, at 589 nm"]}, {"method": "r²SCAN0", "program": "our DFT code", "structure_from": "r²SCAN0", "calculation": "the dielectric response", "qualified_as": {"refractive index": "of the electrons alone, at long wavelengths", "birefringence": "of the electrons alone, at long wavelengths; in size"}, "values": {"static permittivity": 10.0, "electronic permittivity": 4.22, "refractive index": 2.06, "birefringence": 0.0}, "vCPU_hours": 0.28, "longest_run": "Our DFT code, r²SCAN0 DFPT Γ-point phonons with their ground state (2 atoms, 6×6×6 k-mesh): 32 s on 16 vCPUs (AMD EPYC)"}, {"method": "r²SCANh", "program": "our DFT code", "structure_from": "r²SCANh", "calculation": "the dielectric response", "qualified_as": {"refractive index": "of the electrons alone, at long wavelengths", "birefringence": "of the electrons alone, at long wavelengths; in size"}, "values": {"static permittivity": 10.5, "electronic permittivity": 4.41, "refractive index": 2.1, "birefringence": 0.0}, "vCPU_hours": 0.27, "longest_run": "Our DFT code, r²SCANh DFPT Γ-point phonons with their ground state (2 atoms, 6×6×6 k-mesh): 36 s on 16 vCPUs (Intel Xeon)"}], "GW and the Bethe–Salpeter equation": [{"method": "r²SCAN with independent particles and G₀W₀'s gap", "program": "our DFT code", "structure_from": "r²SCAN", "calculation": "an absorption spectrum", "values": {"electronic permittivity": 4.09}, "vCPU_hours": 0.4, "longest_run": "Our DFT code, G₀W₀@r²SCAN quasiparticle energies with their ground state (2 atoms, 2×2×2 k-mesh, 1,550 bands, 600 eV screening cutoff): 3.8 min on 4 vCPUs (Intel Xeon)", "time_is_shared_with": ["r²SCAN with independent particles and G₀W₀'s gap, at 589 nm", "r²SCAN with independent particles and G₀W₀'s gap, at long wavelengths"]}, {"method": "r²SCAN with independent particles and G₀W₀'s gap, at 589 nm", "program": "our DFT code", "structure_from": "r²SCAN", "calculation": "an absorption spectrum", "qualified_as": {"birefringence": "in size"}, "notes": ["A shift to G₀W₀'s gap, with no excitons to draw the absorption back down, tends to make the index and its dispersion too low, most where the gap is wide."], "values": {"refractive index": 2.07, "birefringence": 0.0}, "vCPU_hours": 0.4, "longest_run": "Our DFT code, G₀W₀@r²SCAN quasiparticle energies with their ground state (2 atoms, 2×2×2 k-mesh, 1,550 bands, 600 eV screening cutoff): 3.8 min on 4 vCPUs (Intel Xeon)", "time_is_shared_with": ["r²SCAN with independent particles and G₀W₀'s gap", "r²SCAN with independent particles and G₀W₀'s gap, at long wavelengths"]}, {"method": "r²SCAN with independent particles and G₀W₀'s gap, at long wavelengths", "program": "our DFT code", "structure_from": "r²SCAN", "calculation": "an absorption spectrum", "qualified_as": {"birefringence": "in size"}, "notes": ["A shift to G₀W₀'s gap, with no excitons to draw the absorption back down, tends to make the index and its dispersion too low, most where the gap is wide."], "values": {"refractive index": 2.02, "birefringence": 0.0}, "vCPU_hours": 0.4, "longest_run": "Our DFT code, G₀W₀@r²SCAN quasiparticle energies with their ground state (2 atoms, 2×2×2 k-mesh, 1,550 bands, 600 eV screening cutoff): 3.8 min on 4 vCPUs (Intel Xeon)", "time_is_shared_with": ["r²SCAN with independent particles and G₀W₀'s gap", "r²SCAN with independent particles and G₀W₀'s gap, at 589 nm"]}]}, "notes_on_the_results": {"notes_on_several_methods": [{"methods": ["BLYP", "PBE", "PBEsol in our DFT code, on the structure from PBEsol", "revPBE", "RPBE", "PBE+D3", "revPBE+D3"], "note": "The k-mesh may be coarse for the vibrations. It wasn't refined further, since a small error in their forces would change the static permittivity by under 4%."}]}}